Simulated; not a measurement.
{"formula": "LiInF4", "space_group": "Pbcn", "property": "large polarons", "method": {"name": "r²SCAN, by Fröhlich's model and Feynman's solution of it, from the band masses, the Born charges and the vibrations at Γ", "program": "dft", "known_error": "In our tests on six simple semiconductors and halides, the electrons' coupling lay within 20% of the value that follows from measurements in five (listed by Devreese, arXiv:cond-mat/0004497) and was half of it in CuCl (whose measured phonon we took from memory), and holes, edges of d or f bands and compounds of Pb, Bi or Po weren't tested."}, "notes": ["Spin–orbit coupling is left out. Where an edge is made of the levels of In, other than s levels, it can change that carrier's mass severalfold, and the other values change with the mass.", "Masses are in electron masses, at the polar phonons' energy from each band edge, and α is the Fröhlich coupling. The model leaves out short-range forces, which can trap a carrier whatever its α.", "The remaining notes are on the crystal's structure and ground state.", "The gap of a halide in r²SCAN is typically 25 to 35% too narrow, by our tests."], "structure": {"cell": {"a": 4.759, "b": 11.683, "c": 4.977}, "sites": [["Li", "4c", 0, 0.0551, 0.25], ["In", "4c", 0, 0.3322, 0.25], ["F", "8d", 0.2273, 0.1916, 0.0833], ["F", "8d", 0.2362, 0.0561, 0.5676]], "relaxed_in": "r²SCAN", "starting_structure": "a measured one from the Crystallography Open Database"}, "values": {"electron_frohlich_coupling": 4.03, "electron_polaron_binding_meV": 215, "electron_polaron_mass_m_e": 1.5, "hole_frohlich_coupling": null, "hole_polaron_binding_meV": null, "hole_polaron_mass_m_e": null, "mean_longitudinal_polar_phonon_meV": 50}, "ground_state": {"method": "r²SCAN", "program": "dft", "energy_above_hull_meV_per_atom": 0, "magnetic_order": "none"}, "notes_on_the_results": {"notes": ["ε∞ is 2.28 and ε₀ is 7.87, and 1/ε∞ − 1/ε₀, as a mean over directions, is 0.310. The longitudinal polar modes that screen most lie between 22 and 73 meV. One mean stands for them only roughly.", "Electrons, at Γ: the conductivity mass is 0.58, and α uses ⟨√m⟩² = 0.58. Summed over the polar modes, α is 4.03, and with a mean phonon of 50 meV the length √(ħ/2mω) is 11.4 Å. The polaron is bound by 215 meV, and its mass is 1.5.", "Holes, at Γ: their bands are flat in some direction, so they have no mass, and the model doesn't apply."]}, "run_times": {"this_property": ["r²SCAN DFPT Γ-point phonons, permittivity and Born charges with their ground state (24 atoms, 32 k-points, further k-points of its own for the field's response): 40 s on 16 vCPUs (AMD EPYC).", "r²SCAN single point with band energies (24 atoms, 32 k-points, bands at 56 k-points): 6 s on 16 vCPUs (AMD EPYC).", "Together these used 12 vCPU-minutes."]}}